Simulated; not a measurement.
{"formula": "NdPdSb", "space_group": "P6_3/mmc", "property": "Bader charges", "method": {"name": "r²SCAN, with Bader's analysis of the density", "program": "our DFT code", "known_error": "In our tests on ten compounds of lanthanides with 4f in the core, our DFT code's charge on the lanthanide was 0.03 to 0.08 e higher than VASP's, and no other element's differed by more."}, "notes": ["A Bader charge is not an oxidation state: in a salt it's usually smaller, and in an alloy it also counts how the atoms share the space.", "Our own script averages the atoms' charges, and gives any maximum of the density on a bond between two like atoms of a non-metal or metalloid to those atoms.", "Electrons between the atoms, as in an electride, count as an atom's unless the density has a maximum there.", "The values leave out spin–orbit coupling.", "The remaining notes are on the crystal's structure and ground state.", "A real form can lie above another if it is made at high pressure or temperature. DFT can also misrank two forms, as r²SCAN puts rutile above anatase, and hcp Co above bcc.", "Nd is calculated as trivalent, with its 4f electrons held in the core, so their moment and levels are left out. Its PAW file is pslibrary's, regenerated with an added f projector that was set by agreement with VASP.", "The ground state's values with spin–orbit coupling are our DFT code's without it, plus the changes that VASP finds in r²SCAN, since our DFT code can't add it with our PAW files that hold 4f electrons in the core."], "values": {"mean_charges_e": {"Nd": 1.64, "Pd": -0.86, "Sb": -0.78}, "mean_basin_volumes_Å3": {"Nd": 20.6, "Pd": 23.3, "Sb": 29.3}}, "structure": {"cell": {"a": 4.584, "c": 8.05}, "sites": [["Nd", "2a", 0, 0, 0], ["Pd", "2c", "1/3", "2/3", 0.25], ["Sb", "2d", "1/3", "2/3", 0.75]], "relaxed_in": "r²SCAN", "starting_structure": "a calculated one from the Materials Project"}, "ground_state": {"method": "r²SCAN", "program": "our DFT code", "energy_above_hull_meV_per_atom": 37, "magnetic_order_without_4f_moments": "none"}, "notes_on_the_results": {"notes": ["The remaining notes are on the crystal's structure and ground state.", "The crystal lies 37 meV per atom above another structure of this formula, one built by analogy with a form of YPdSb, in space group F-43m."]}, "run_times": {"this_property": ["Our DFT code, r²SCAN single point with Bader charges (6 atoms, 726 k-points): 21 s on 4 vCPUs (AMD EPYC)."]}}